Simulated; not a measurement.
{"formula": "La3Hg2", "space_group": "I4/mmm", "property": "Bader charges", "method": {"name": "r²SCAN, with Bader's analysis of the density", "program": "our DFT code", "known_error": "In our tests on over 100 crystals, our DFT code's and VASP's mean charges of an element differed by 0.01 e in the median, and by about 0.3 e at most, in perchlorates, where our DFT code's match a calculation with all the electrons."}, "notes": ["Sites are numbered by element in the order of the structure's list, and are given only where an element's atoms differ by 0.05 e or more.", "A Bader charge is not an oxidation state: in a salt it's usually smaller, and in an alloy it also counts how the atoms share the space.", "Our own script averages the atoms' charges, and gives any maximum of the density on a bond between two like atoms of a non-metal or metalloid to those atoms.", "Electrons between the atoms, as in an electride, count as an atom's unless the density has a maximum there.", "The values leave out spin–orbit coupling.", "The remaining notes are on the crystal's structure and ground state.", "r²SCAN can give a metal moments that are too large, or that the real one lacks, and can choose the wrong order."], "caution": "The crystal's structure or ground state is in some doubt; see the notes after the results.", "structure": {"cell": {"a": 3.918, "c": 20.48}, "sites": [["La", "2a", 0, 0, 0], ["La", "4e", 0, 0, 0.1866], ["Hg", "4e", 0, 0, 0.402]], "relaxed_in": "r²SCAN", "starting_structure": "a calculated one from the Alexandria database"}, "values": {"mean_charges_e": {"La": 0.95, "Hg": -1.41}, "charges_of_unlike_sites_e": {"La1": 1.29, "La2": 0.78}, "mean_basin_volumes_Å3": {"La": 29.0, "Hg": 35.0}, "electrons_outside_the_atoms_per_formula_unit": 0.02}, "ground_state": {"method": "r²SCAN", "program": "our DFT code", "energy_above_hull_meV_per_atom": 18, "magnetic_order": "ferromagnetic", "kind_of_order_is_decided_in_this_method": false}, "notes_on_the_results": {"notes": ["The density has maxima away from the nuclei, whose 0.02 electrons per formula unit belong to no atom.", "The remaining notes are on the crystal's structure and ground state.", "The magnetic order is undecided, since the lowest states are too close to rank with confidence."]}, "run_times": {"this_property": ["Our DFT code, r²SCAN single point with Bader charges (5 atoms, 675 k-points, spin-polarised): 28 s on 4 vCPUs (AMD EPYC)."]}}